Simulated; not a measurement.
{"formula": "AlSb", "space_group": "F-43m", "property": "a dopant's or impurity's charge states, levels and formation energy", "of": {"defect": "interstitial Cl"}, "series": ["Guests between the atoms in AlSb (F-43m)", "Cl between the atoms in different crystals"], "results": {"r²SCAN+rVV10": {"method": {"name": "r²SCAN+rVV10 supercell at one k-point, searched from several starting structures in PBEsol, corrected for its size, and set against HSE06's band edges, with the energies of the states that are stable or nearly so from a larger supercell of 128 atoms at four k-points", "program": "VASP 6.6.1 for the supercells and the alignment of the band edges, and our DFT code for the host's permittivities, gap in HSE06 and competing phases, with our own scripts for the search, the relaxations and the size correction", "known_error": "As it's run here, against 10 measured levels of interstitials (all in Si or Ge), this method was 0.08 eV off on average, or 7% of the gap (18% at worst), where guessing mid-gap is 27% off. Any that it didn't find in the gap (2) count as at its edge. That passed our mark. The tests of the method as it's run here weren't blind: the calculation, and our rules for which values count, were refined after results on those cases had been seen, though nothing was fitted to them. Formation energies were checked only for 8 interstitial 3d metals in Si, and were 0.43 eV (16%) from measured ones on average, and mostly too low.", "formation_energies": "They are VASP's, all lowered by 0.01 eV, which is our DFT code's difference from it on single points at a charge of −1, each with its own elements. That is because VASP's PAW files here are lighter."}, "values": {"host_band_gap_in_HSE06_eV": 1.76, "stable_charges": [1, -1], "transition_levels": [{"charges": "+1/-1", "above_valence_band_eV": 0.59, "below_conduction_band_eV": 1.17}], "formation_energy_with_fermi_level_at_valence_band_top_eV": {"+1": 2.06, "0": 3.13, "-1": 3.24}, "formation_energy_with_fermi_level_in_mid_gap_eV": 2.36, "growth_for_these_energies": {"favours_the_defect": "most", "chemical_potentials_from_elements_at_0_K_eV": {"Cl": -2.31}, "in_equilibrium_with": ["elemental Sb", "solid AlCl₃ from the Materials Project"]}}, "bader_charges": {"method": "Bader's partition of r²SCAN+rVV10's density in our DFT code, on VASP's structures and spins, in units of e. They are usually much smaller than formal charges.", "by_the_cell's_charge": {"+1": {"guest": -0.83, "nearest_neighbours": [{"element": "Al", "count": 1, "mean_charge": 1.95, "in_the_perfect_crystal": 1.84}, {"element": "Sb", "count": 1, "mean_charge": -0.97, "in_the_perfect_crystal": -1.84}]}, "−1": {"guest": -1.02, "nearest_neighbours": [{"element": "Al", "count": 4, "mean_charge": 1.87, "in_the_perfect_crystal": 1.84}]}}}, "second_code": {"method": "Our DFT code repeated the stable states in r²SCAN+rVV10 as single points on VASP's structures and spins, with its own PAW files and its own energies of the elements. It then searched each for a lower electronic state, with the spin free and the atoms held. The structures, the band edges, any change in a larger supercell and any hydrogen-like estimate are taken from the first calculation, so those aren't checked.", "levels_above_valence_band": {"(+1/−1)": {"VASP_eV": 0.59, "dft_eV": 0.6, "difference_as_percent_of_the_gap": 0.6}}, "formation_energy_from_the_elements_in_mid_gap": {"VASP_eV": 0.05, "dft_eV": 0.05}, "search_by_charge": {"+1": "It found no state more than 0.05 eV lower.", "−1": "It found no state more than 0.05 eV lower."}}}, "HSE06": {"method": {"name": "HSE06 supercell at one k-point, with the atoms relaxed from where r²SCAN+rVV10 left them after a search in PBEsol, and corrected for its size, with r²SCAN+rVV10's changes of energy in a larger supercell of 128 atoms at four k-points", "program": "Our DFT code, after the semilocal runs in VASP 6.6.1, with our own scripts for the search, the relaxations and the size correction", "known_error": "As it's run here, against 9 measured levels of interstitials (all in Si or Ge), this method was 0.13 eV off on average, or 12% of the gap (28% at worst), where guessing mid-gap is 26% off. Any that it didn't find in the gap (2) count as at its edge. That missed our pass mark, since it lacked over a fifth of the levels. It gave no value for 1 more. The tests of the method as it's run here weren't blind: the calculation, and our rules for which values count, were refined after results on those cases had been seen, though nothing was fitted to them."}, "values": {"host_band_gap_eV": 1.76, "stable_charges": [1, -1], "transition_levels": [{"charges": "+1/-1", "above_valence_band_eV": 0.49, "below_conduction_band_eV": 1.26}]}}, "DD-RSH-CAM": {"method": {"name": "DD-RSH-CAM supercell at one k-point, with the atoms relaxed from where r²SCAN+rVV10 left them after a search in PBEsol, and corrected for its size, with r²SCAN+rVV10's changes of energy in a larger supercell of 128 atoms at four k-points", "program": "Our DFT code, after the semilocal runs in VASP 6.6.1, with our own scripts for the search, the relaxations and the size correction", "known_error": "As it's run here, against 9 measured levels of interstitials (all in Si or Ge), this method was 0.23 eV off on average, or 20% of the gap (54% at worst), and mostly too high, where guessing mid-gap is 26% off. Any that it didn't find in the gap (2) count as at its edge. That missed our pass mark, since it lacked over a fifth of the levels. It gave no value for 1 more. The tests of the method as it's run here weren't blind: the calculation, and our rules for which values count, were refined after results on those cases had been seen, though nothing was fitted to them."}, "values": {"host_band_gap_eV": 1.79, "stable_charges": [1, -1], "transition_levels": [{"charges": "+1/-1", "above_valence_band_eV": 0.53, "below_conduction_band_eV": 1.26}]}}}, "agreement": "The functionals r²SCAN+rVV10, HSE06 and DD-RSH-CAM agree that this defect can turn positive (a donor level) or negative (an acceptor level), and that it is stable at a charge of +1 and −1. A level counts here however deep it is, and needn't dope the crystal. The one level that can be compared is (+1/−1): r²SCAN+rVV10, HSE06 and DD-RSH-CAM put it 34%, 28% and 30% of the way up their gaps, and differ by 6% of the gap. These results aren't independent: the hybrids start from r²SCAN+rVV10's structures and spins, or from each other's, and try no other charge, and r²SCAN+rVV10 takes HSE06's band edges.", "formation_energy_from_the_elements_in_mid_gap": {"about": "The guest comes from its element at 0 K, and any atom that it replaces returns to its own, so no compound limits their chemical potentials. The Fermi level is in the middle of HSE06's gap, and each method has its own lowest charge there. The elements have r²SCAN's structures and magnetic orders in each method, but for weak moments and moves worth under 0.05 eV, and any change that r²SCAN found in a larger supercell is added in each. Unless it's noted otherwise, the r²SCAN and rev-vdW-DF2 values are VASP's, shifted by our DFT code's difference from it on single points in r²SCAN. The HSE06 value comes from the same code and supercells as its levels, with no dispersion forces. The rev-vdW-DF2 value comes from single points in VASP on r²SCAN's structures and spins, at each charge within 0.5 eV of the lowest in r²SCAN. HSE06's and rev-vdW-DF2's formation energies haven't been checked against measurements.", "r²SCAN+rVV10": {"program": "VASP, shifted towards our DFT code", "charge": -1, "energy_eV": 0.05}, "HSE06": {"program": "our DFT code", "charge": -1, "energy_eV": 0.26, "by_charge_with_fermi_level_at_valence_band_top_eV": {"+1": 0.16, "−1": 1.14}}, "rev-vdW-DF2": {"program": "VASP, shifted towards our DFT code", "charge": -1, "energy_eV": -0.09}, "agreement": {"on_the_sign": "too near zero to tell", "spread_eV": 0.35, "spread_as_percent_of_the_mean_size": 262}}, "explaining_quantities": {"about": "These are for the first supercell, and the charges that came out stable, except those whose energy is only an estimate. Each functional relaxes from the last one's structure, and stops once it's predicted to gain under 8 meV more (16 in r²SCAN, after its first step), so distances may be a few hundredths of an Å off its own minimum, or still the last one's. One k-point can split bonds that should be equal, by as much as 6% for a soft centre in a narrow gap, and so a splitting of that size doesn't show a real distortion. A guest's move off its site may be false too. Orbitals are Kohn–Sham ones at the supercell's one k-point, which misses the band edges, and count from that functional's own valence-band top with no correction for the cell's charge, so they aren't transition levels. The nearest atoms needn't all be bonded.", "host_band_edges_on_r²SCAN+rVV10's_structure_with_the_mean_potentials_aligned": {"r²SCAN+rVV10": {"valence_band_top_eV": 0.0, "conduction_band_bottom_eV": 1.42}, "HSE06": {"valence_band_top_eV": -0.26, "conduction_band_bottom_eV": 1.49}}, "host_static_permittivity_in_r²SCAN_principal_values": [11.5, 11.5, 11.5], "r²SCAN+rVV10": {"moments_and_shares": "within VASP's atomic spheres", "by_charge": {"+1": {"nearest_atoms_Å": {"Al": [2.19, 3.28], "Sb": [2.63, 3.11]}, "largest_move_of_a_host_atom_Å": 0.95, "the_cell's_moment_μB": 0, "highest_filled_orbital": {"eV": -0.23, "percent_on_the_guest": 1}, "lowest_empty_orbital": {"eV": 1.61, "percent_on_the_guest": 13}}, "-1": {"no_atom_moved_in_this_functional": true, "nearest_atoms_Å": {"Al": [2.54, 2.54, 2.59, 2.6]}, "largest_move_of_a_host_atom_Å": 0.14, "the_cell's_moment_μB": 0, "highest_filled_orbital": {"eV": -0.05, "percent_on_the_guest": 2}, "lowest_empty_orbital": {"eV": 1.77, "percent_on_the_guest": 0}}}}, "HSE06": {"moments_and_shares": "Hirshfeld's and Voronoi's, in our DFT code", "by_charge": {"+1": {"nearest_atoms_Å": {"Al": [2.19, 3.29], "Sb": [2.62, 3.11]}, "largest_move_of_a_host_atom_Å": 0.95, "the_cell's_moment_μB": 0, "highest_filled_orbital": {"eV": -0.28, "percent_on_the_guest": 0}, "lowest_empty_orbital": {"eV": 1.96, "percent_on_the_guest": 6}}, "-1": {"no_atom_moved_in_this_functional": true, "nearest_atoms_Å": {"Al": [2.54, 2.54, 2.59, 2.6]}, "largest_move_of_a_host_atom_Å": 0.14, "the_cell's_moment_μB": 0, "highest_filled_orbital": {"eV": -0.09, "percent_on_the_guest": 1}, "lowest_empty_orbital": {"eV": 2.12, "percent_on_the_guest": 1}}}}, "DD-RSH-CAM": {"moments_and_shares": "Hirshfeld's and Voronoi's, in our DFT code", "by_charge": {"+1": {"nearest_atoms_Å": {"Al": [2.19, 3.29], "Sb": [2.62, 3.11]}, "largest_move_of_a_host_atom_Å": 0.95, "the_cell's_moment_μB": 0, "highest_filled_orbital": {"eV": -0.27, "percent_on_the_guest": 0}, "lowest_empty_orbital": {"eV": 2.02, "percent_on_the_guest": 5}}, "-1": {"no_atom_moved_in_this_functional": true, "nearest_atoms_Å": {"Al": [2.54, 2.54, 2.59, 2.6]}, "largest_move_of_a_host_atom_Å": 0.14, "the_cell's_moment_μB": 0, "highest_filled_orbital": {"eV": -0.09, "percent_on_the_guest": 1}, "lowest_empty_orbital": {"eV": 2.15, "percent_on_the_guest": 1}}}}}, "structure": {"host": {"relaxed_in": "r²SCAN+rVV10", "relaxed_by": "our DFT code", "cell": {"a": 6.158}, "sites": [["Al", "4a", 0, 0, 0], ["Sb", "4c", 0.25, 0.25, 0.25]], "starting_structure": "a measured one from the Crystallography Open Database"}, "defect_in_r²SCAN+rVV10": {"supercell_vectors_Å": [[9.237, 0.0, -9.237], [0.0, 9.237, -9.237], [9.237, 9.237, 0.0]], "the_16_nearest_atoms_from_the_guest_by_charge_Å": {"+1": [["Al", 0.76, 1.92, -0.74], ["Sb", -1.85, -0.11, 1.87], ["Sb", 2.2, 0.17, -2.19], ["Al", -2.94, -1.45, -0.22], ["Al", 0.24, -1.45, 2.97], ["Sb", -1.21, -2.8, -1.76], ["Sb", 1.78, -2.79, 1.23], ["Al", 0.36, -1.36, -3.4], ["Al", 3.42, -1.35, -0.34], ["Sb", -1.23, 3.2, -1.85], ["Sb", 1.87, 3.2, 1.25], ["Al", 0.31, -4.42, -0.28], ["Al", -2.81, 2.11, 2.83], ["Al", -2.75, 1.65, -3.39], ["Sb", -4.31, 0.17, -1.82], ["Al", 3.41, 1.65, 2.77]], "-1": [["Al", 1.46, 1.47, 1.46], ["Al", -1.46, 1.47, -1.47], ["Al", -1.49, -1.49, 1.5], ["Al", 1.51, -1.5, -1.5], ["Sb", 0.0, -3.18, 0.0], ["Sb", -3.19, -0.01, 0.0], ["Sb", 0.01, -0.01, -3.19], ["Sb", 3.2, -0.01, -0.01], ["Sb", 0.0, -0.01, 3.2], ["Sb", 0.0, 3.21, 0.0], ["Al", -1.54, -4.65, -1.54], ["Al", -4.65, -1.55, -1.55], ["Al", -4.65, 1.54, 1.55], ["Al", -1.54, -1.56, -4.65], ["Al", 1.55, -4.65, 1.54], ["Al", -1.55, 1.54, 4.66]]}}}, "notes": {"on all the methods": ["Charges from +1 to −1 were calculated, in a supercell of 54 atoms whose images lie 13.1 Å apart. There, at one mean-value k-point, away from Γ, VASP relaxed 40 defect structures with PBEsol, and then, with r²SCAN+rVV10, the best at each charge that the defect held. A relaxation stops, often at its first step in the second functional, once it is predicted to gain under 4 meV more in the first or 8 meV in the second (16 after its first step), and that gain is counted. One that runs out of steps may have up to 50 meV left. The size correction (after Kumagai and Oba) uses a static permittivity of 11.5. Of the structures in PBEsol, 24 began from random places, at charges of +1 and −1. Where PBEsol left other forms near the best there, the lowest few were relaxed in r²SCAN+rVV10 too. Last, four in PBEsol began from the best structure of a nearby charge. That stage found no clearly lower state that is counted.", "Only its likeliest places and some random ones were calculated, so a lower one may have been missed.", "A guest that takes a host atom's site, and leaves that atom between the others, can count as this defect too, but the search often misses such forms. The values aren't compared with those of the two as separate defects, which may cost less.", "At a charge of +1 the larger supercell changed the energy by far more than is usual, so the two cells may have relaxed to different structures, and the energies and levels there are less sure.", "Only the nearest neighbours are listed, so longer bonds may be left out.", "Every value leaves out spin–orbit coupling, which in r²SCAN+rVV10 narrows the host's gap by 0.21 eV (14%).", "The host was relaxed with its symmetry kept. On a coarser k-mesh that both codes took, VASP's gap with the supercell's PAW files differs from our DFT code's in HSE06 by +0.052 eV (+3.0%), and in DD-RSH-CAM by +0.204 eV (+11.4%). The conduction-band bottom is set by our DFT code's gap, so depths below it from VASP's cells would change by as much against VASP's own.", "DD-RSH-CAM's share of exact exchange comes from the electronic permittivity in r²SCAN, and wasn't made self-consistent. Fitted to the screening in the random-phase approximation on r²SCAN's bands, its inverse range is 1.14 Å⁻¹.", "The search can still miss a lower structure. In 91 settled defects of a random sample, twelve further random starting structures at each charge that they held lowered the least energy at some Fermi level by over 0.1 eV in 11, in r²SCAN's first supercell. The median of those falls was 0.4 eV (17% of the gap), and the largest 1.9 eV. Counting unstable charges too, 27 of 424 states fell by over 0.1 eV. This record's values include no such further random structures.", "To scale any error here, 0.1 eV is 5.7% of this crystal's gap in HSE06. The tests and other runs of ours that the methods' notes cite mostly used earlier builds of the programs."], "on r²SCAN+rVV10": ["Aligned by the mean electrostatic potential, HSE06's valence-band top lies 0.26 eV below r²SCAN+rVV10's, and its conduction-band bottom 0.07 eV above r²SCAN+rVV10's, whose gap is 1.42 eV with the supercell's settings. Unless it is said below, a deep level stays put while those edges move, so its depth changes by that edge's shift.", "With r²SCAN+rVV10, VASP also relaxed the states that are stable or nearly so in a larger supercell, of 128 atoms whose images lie 17.4 Å apart, and corrected them likewise. That changed their energies by +0.50 eV at +1, +0.07 eV at 0 and −0.06 eV at −1. In that cell they and the perfect crystal were last relaxed with four k-points in place of one, which by itself changed their energies by up to 0.20 eV. The results include those changes, while the structures are the first cell's. Any other charge takes the change of the nearest one that was repeated. Counting from the valence-band top, the first cell alone gave (+1/−1) at 0.87 eV. A still larger cell might move (+1/−1) by up to as much again, either way.", "The level (+1/−1) takes more than one electron at once (negative U), and there the charge 0 lies 0.48 eV higher.", "At a charge of −1, it has 4 Al at 2.54 to 2.60 Å. At a charge of +1, it has 1 Al at 2.19 Å and 1 Sb at 2.63 Å, and one Sb atom has moved 0.9 Å away from it, and two Sb have formed a bond of 3.18 Å.", "From its element at 0 K, whatever else that would form, it costs 2.31 eV less.", "Cl₂ is taken as no richer than at 1000 K and 1 bar, and all else is at 0 K.", "The chemical potentials rest on energies at 0 K in r²SCAN+rVV10, by our DFT code, of the elements, the host and any competing phases, each relaxed within its symmetry and searched for lower magnetic states in small cells. Those phases were picked from lists of known and predicted crystals by earlier calculations and learned potentials' estimates, so one may have been missed. Unmeasured cells that seem to be only the host with a little of the guest weren't counted."], "on HSE06": ["Our DFT code then relaxed the perfect cell and three of the defect's structures in HSE06, on the same lattice but without dispersion forces. The perfect cell's atoms hardly moved. The valence-band top is the perfect cell's highest level, moved by HSE06's step from its k-point to the true top, and the gap of 1.8 eV is HSE06's by our DFT code.", "At each structure's end our DFT code searched for a lower electronic state, with the net spin free. The atoms were held in that search, so it can miss a state that is lower only once they have moved. For the states that count it found none more than 0.03 eV lower.", "With r²SCAN+rVV10, VASP also relaxed the states that are stable or nearly so in a larger supercell, of 128 atoms whose images lie 17.4 Å apart, and corrected them likewise. That changed their energies by +0.50 eV at +1, +0.07 eV at 0 and −0.06 eV at −1. In that cell they and the perfect crystal were last relaxed with four k-points in place of one, which by itself changed their energies by up to 0.20 eV. HSE06 wasn't run in that cell, and its energies at those charges are given the same changes. A still larger cell might move a level by up to as much again, either way. Any other charge takes the change of the nearest one that was repeated.", "As the Fermi level rises through the gap, the defect's charge goes from +1 to −1. (+1/−1) lies 0.49 eV above the valence-band top and 1.26 eV below the conduction-band bottom. It takes more than one electron at once (negative U), and there the charge 0 lies 0.44 eV higher by a hydrogen-like estimate.", "Counting from the valence-band top, the study from r²SCAN+rVV10's energies, in the same gap, has (+1/−1) at 0.59 eV.", "At a charge of −1, it has 4 Al at 2.54 to 2.60 Å. At a charge of +1, it has 1 Al at 2.19 Å and 1 Sb at 2.62 Å, and one Sb atom has moved 1.0 Å away from it, and two Sb have formed a bond of 3.20 Å.", "The defect's own relaxation in HSE06 gained 0.01 eV at +1, 0.01 eV at 0 and 0.00 eV at −1."], "on DD-RSH-CAM": ["Our DFT code then relaxed the perfect cell and three of the defect's structures in DD-RSH-CAM, on the same lattice but without dispersion forces. The perfect cell's atoms hardly moved. The valence-band top is the perfect cell's highest level, moved by DD-RSH-CAM's step from its k-point to the true top, and the gap of 1.8 eV is DD-RSH-CAM's by our DFT code. DD-RSH-CAM's share of exact exchange falls from 100% at short range to 10% at long range, which is the inverse of the crystal's electronic permittivity, and is half way between at 0.4 Å.", "At each structure's end our DFT code searched for a lower electronic state, with the net spin free. The atoms were held in that search, so it can miss a state that is lower only once they have moved. For the states that count it found none more than 0.03 eV lower.", "With r²SCAN+rVV10, VASP also relaxed the states that are stable or nearly so in a larger supercell, of 128 atoms whose images lie 17.4 Å apart, and corrected them likewise. That changed their energies by +0.50 eV at +1, +0.07 eV at 0 and −0.06 eV at −1. In that cell they and the perfect crystal were last relaxed with four k-points in place of one, which by itself changed their energies by up to 0.20 eV. DD-RSH-CAM wasn't run in that cell, and its energies at those charges are given the same changes. A still larger cell might move a level by up to as much again, either way. Any other charge takes the change of the nearest one that was repeated.", "As the Fermi level rises through the gap, the defect's charge goes from +1 to −1. (+1/−1) lies 0.53 eV above the valence-band top and 1.26 eV below the conduction-band bottom. It takes more than one electron at once (negative U), and there the charge 0 lies 0.47 eV higher by a hydrogen-like estimate.", "Counting from the valence-band top, the study from r²SCAN+rVV10's energies, in HSE06's gap of 1.8 eV, has (+1/−1) at 0.59 eV. That puts (+1/−1) 1.17 eV below HSE06's conduction-band bottom.", "At a charge of −1, it has 4 Al at 2.54 to 2.60 Å. At a charge of +1, it has 1 Al at 2.19 Å and 1 Sb at 2.62 Å, and one Sb atom has moved 0.9 Å away from it, and two Sb have formed a bond of 3.20 Å.", "The defect's own relaxation in DD-RSH-CAM gained 0.01 eV at +1, 0.01 eV at 0 and 0.00 eV at −1."]}, "run_times": ["HSE06 single point, with a search for lower states, in our DFT code (54 atoms): 16 s on one H200.", "HSE06 relaxation, with a search for lower states, in our DFT code, 4 runs (54 to 55 atoms): 9 to 22 s each on one H200.", "HSE06 band edges of the host in our DFT code (2 atoms): 7 s on 16 vCPUs (AMD EPYC).", "DD-RSH-CAM single point, with a search for lower states, in our DFT code (54 atoms): 20 s on one H200.", "DD-RSH-CAM relaxation, with a search for lower states, in our DFT code, 4 runs (54 to 55 atoms): 15 to 28 s each on one H200.", "DD-RSH-CAM band edges of the host in our DFT code (2 atoms): 8 s on 16 vCPUs (AMD EPYC).", "HSE06 single point of a reference in our DFT code (2 atoms): 5 s on 8 vCPUs (AMD EPYC).", "r²SCAN+rVV10 single point, with a search for lower states, in our DFT code, 3 runs (54 to 55 atoms): 51 to 103 s each on 8 vCPUs (Intel Xeon).", "r²SCAN+rVV10 single point of a reference in our DFT code (2 atoms): 5 s on 8 vCPUs (Intel Xeon)."]}